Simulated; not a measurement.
{"formula": "C10H18MgN12O6", "space_group": "P-1", "property": "relaxed structure and formation energy", "method": {"name": "r²SCAN+rVV10", "program": "dft", "known_error": "On molecular and organic crystals with hydrogen in our tests, none with a Hubbard U, it put 14 formation energies 0.1 eV per atom below their measured enthalpies, and made volumes 5% too small, on average. Its competing phases and elements may have used any of our builds. Put on one zero, their energies agreed within 0.13 meV per atom in nine of ten, but about one magnetic run in fifty ended in another state."}, "notes": ["The hull is built from a list of measured and predicted phases of these elements, in the same method. Most of those were relaxed by a learned potential and then loosely by DFT, which in a few left the potential's cell as it was.", "The formation energy leaves out zero-point energy, which matters with so much hydrogen.", "The cohesive energy is relative to free atoms, and not to free molecules.", "An organic compound can lie far above the hull and still keep, since its bonds change only over high barriers.", "The groups are judged by their atoms' distances, and leave out bonds to metals.", "A label such as C1 counts that element's sites, in the structure's order.", "The formation energy is relative to hcp Mg, graphite, O₂ molecules, N₂ molecules and H₂ molecules.", "Our list of phases has no other structure of this formula, so none was compared.", "In a crystal of molecules, the gap in r²SCAN+rVV10 was typically 35 to 45% narrower than by G₀W₀ in our tests."], "structure": {"cell": {"a": 7.652, "b": 7.791, "c": 8.494, "alpha": 62.24, "beta": 68.99, "gamma": 78.17}, "sites": [["Mg", "1a", 0, 0, 0], ["C", "2i", 0.177, 0.6356, 0.492], ["C", "2i", 0.2583, 0.5931, 0.7405], ["C", "2i", 0.3423, 0.7281, 0.3722], ["C", "2i", 0.4205, 0.6955, 0.62], ["C", "2i", 0.4585, 0.2609, 0.3059], ["O", "2i", 0.0543, 0.9801, 0.7517], ["O", "2i", 0.1245, 0.7227, 0.1098], ["O", "2i", 0.2556, 0.1116, 0.9012], ["N", "2i", 0.1374, 0.564, 0.6767], ["N", "2i", 0.2319, 0.1722, 0.2784], ["N", "2i", 0.2847, 0.1961, 0.3994], ["N", "2i", 0.3676, 0.2199, 0.1188], ["N", "2i", 0.4643, 0.758, 0.4351], ["N", "2i", 0.4881, 0.723, 0.8686], ["H", "2i", 0.0343, 0.0704, 0.2746], ["H", "2i", 0.0503, 0.6069, 0.1711], ["H", "2i", 0.0772, 0.6211, 0.4361], ["H", "2i", 0.1364, 0.0663, 0.6302], ["H", "2i", 0.2509, 0.7018, 0.0334], ["H", "2i", 0.2281, 0.5329, 0.8904], ["H", "2i", 0.3075, 0.1569, 0.9652], ["H", "2i", 0.3412, 0.148, 0.7733], ["H", "2i", 0.3753, 0.7805, 0.2224]], "relaxed_in": "r²SCAN+rVV10", "before_relaxation": {"source": "a measured one from the Crystallography Open Database", "space_group": "P-1", "cell": {"a": 7.868, "b": 8.268, "c": 8.608, "alpha": 63.59, "beta": 68.56, "gamma": 80.47}, "sites": [["Mg", "1a", 0, 0, 0], ["C", "2i", 0.1821, 0.6263, 0.5027], ["C", "2i", 0.2632, 0.5881, 0.7464], ["C", "2i", 0.3394, 0.7263, 0.3823], ["C", "2i", 0.4187, 0.6959, 0.6259], ["C", "2i", 0.4612, 0.2587, 0.3009], ["O", "2i", 0.0503, 0.9874, 0.7498], ["O", "2i", 0.1146, 0.7384, 0.1021], ["O", "2i", 0.2546, 0.1082, 0.8994], ["N", "2i", 0.1442, 0.5533, 0.6859], ["N", "2i", 0.2354, 0.1713, 0.2754], ["N", "2i", 0.2887, 0.1967, 0.3963], ["N", "2i", 0.3698, 0.2159, 0.1161], ["N", "2i", 0.4595, 0.7613, 0.4421], ["N", "2i", 0.485, 0.7275, 0.8718], ["H", "2i", 0.015, 0.043, 0.288], ["H", "2i", 0.053, 0.639, 0.153], ["H", "2i", 0.1008, 0.6094, 0.4554], ["H", "2i", 0.11, 0.054, 0.644], ["H", "2i", 0.224, 0.714, 0.041], ["H", "2i", 0.2419, 0.5392, 0.8722], ["H", "2i", 0.299, 0.137, 0.96], ["H", "2i", 0.327, 0.135, 0.79], ["H", "2i", 0.3627, 0.7706, 0.2565]]}}, "values": {"formation_energy_eV_per_atom": -0.402, "energy_above_hull_meV_per_atom": 205, "cohesive_energy_eV_per_atom": 4.56, "band_gap_eV": 3.3, "gap_is_direct": true, "least_direct_gap_eV": 3.3, "density_g_per_cm3": 1.7, "volume_Å3_per_atom": 8.89, "magnetic_order": "none", "covalent_groups_of_non_metals_per_formula_unit": {"C5H3N6": 2, "H2O": 6}, "dimensions_of_bonding": 0, "is_polar": false, "nearest_neighbours_Å": {"O–H": 0.98, "C–H": 1.08, "N–N": 1.32, "C–N": 1.33, "Mg–O": 2.03}, "neighbours": {"Mg": "6 O (2 at 2.03, 2 at 2.07 and 2 at 2.09 Å) [MgO₆ octahedron]", "C1, C2 and C3": "1 H at 1.08 to 1.09 Å, 1 N at 1.33 Å and 1 C at 1.39 to 1.40 Å (N–C–C 121 to 122°)", "C4": "1 N at 1.34 Å and 2 C at 1.40 and 1.45 Å", "C5": "2 N at 1.34 Å and 1 C at 1.45 Å", "O1, O2 and O3": "2 H at 0.98 to 0.99 Å (107 to 111° apart) and 1 Mg at 2.03 to 2.09 Å", "N1 and N5": "2 C at 1.33 to 1.34 Å (117° apart)", "N2 and N4": "2 N at 1.32 to 1.33 Å (110° apart)", "N3 and N6": "1 N at 1.33 Å and 1 C at 1.34 Å (N–N–C 105°)", "H1, H2, H4, H5, H7 and H8": "1 O at 0.98 to 0.99 Å, facing 1 N at 1.78 to 1.86 Å (O–H···N 162 to 172°)", "H3, H6 and H9": "1 C at 1.08 to 1.09 Å"}, "lowest_mixture_of_other_formulas": [{"formula": "C3H6N6", "space_group": "P2_1/c", "share_of_atoms": 0.479, "formation_energy_eV_per_atom": -0.23}, {"formula": "NH4CH2O2N", "space_group": "Ibam", "share_of_atoms": 0.351, "formation_energy_eV_per_atom": -0.731, "structure_is_from": "the Materials Project"}, {"formula": "MgCO3", "space_group": "R-3c", "share_of_atoms": 0.106, "formation_energy_eV_per_atom": -2.26, "structure_is_from": "the Materials Project"}, {"formula": "C", "share_of_atoms": 0.064}], "energy_above_that_mixture_meV_per_atom": 205}, "measured": ["Measured at 100 K: a = 7.868 Å, b = 8.268 Å, c = 8.608 Å, α = 63.59°, β = 68.56° and γ = 80.47° (Bensegueni et al., Acta Crystallographica C, 2015; COD 2019875). The relaxed volume is 10.5% smaller. In the measured cell, the relaxed fractional coordinates put every atom but H within 0.15 Å of its measured place, and every H within 0.28 Å. A measured place of H is often rough, above all where it was found with X-rays, which hardly see H and put it too near the atom that it is bonded to.", "Measured: volume 9.93 Å³/atom (100 K, diffraction)."], "notes_on_the_results": {"notes": ["DFT reaches this structure both by itself and after a learned potential has taken the relaxation's first steps. No distortion of lower symmetry was looked for, except any that an order of spins or orbitals brings, so the crystal may be unstable against one.", "Its volume ends 10% smaller than in the measured structure from which it began. The calculation leaves out thermal and zero-point expansion.", "The strongest bonds, judged by their lengths, form separate MgO₆H₁₂ and C₅H₃N₆ groups, and the shortest contact between those is N–H at 1.78 Å. Between atoms other than H it is O–N at 2.75 Å.", "No moments survive from a start with parallel spins.", "The band gap is direct, at the zone-boundary point k = (0, 0, 0.5). The conduction bands are as low at Γ, to within 0.01 eV. Here k is in the reciprocal axes of the conventional cell."]}, "run_times": {"relaxation_and_ground_state": ["The learned potential PET-MAD, first guess at the structure, which DFT may not use (47 atoms): 36 s on 4 vCPUs (AMD EPYC).", "r²SCAN+rVV10 single point, 2 runs (47 atoms, 3×3×3 k-mesh, spin-polarised): 21 s each on 16 vCPUs (Intel Xeon).", "r²SCAN+rVV10 relaxation, 5 runs (47 atoms): from 12 s (3×3×3 k-mesh, 2 steps) to 54 s (3×3×3 k-mesh, 15 steps) on 16 vCPUs (Intel Xeon), summing to 2.6 min.", "r²SCAN+rVV10 single point with band energies, 3 runs (47 atoms, 3×3×3 k-mesh): from 17 s (bands at 30 k-points) to 39 s (bands at 124 k-points) on 16 vCPUs (Intel Xeon), summing to 74 s.", "Together these used 75 vCPU-minutes."]}}